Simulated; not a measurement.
{"formula": "Y3RuAg", "space_group": "C2/m", "property": "Mössbauer parameters", "of": {"nucleus": "99Ru"}, "method": {"name": "r²SCAN", "program": "dft", "known_error": "In our tests its isomer shifts missed 11 measured ones by 0.06 mm/s on average, of a range of 1.9."}, "notes": ["The parameters are for atoms at rest. Velocities are for the γ ray of 89.4 keV. The coupling is eQVzz, for the excited level's tabulated quadrupole moment Q of +231 mb (Stone, IAEA, INDC(NDS)-0833, 2021).", "The isomer shift is against Ru metal, from the density at the nucleus by a straight line that is fitted to the measured shifts of 11 sites. Four of those are complex ions, which we calculated in salts of our own choice. We haven't compared this nucleus's calculated couplings with measured ones."], "structure": {"cell": {"a": 6.436, "b": 15.353, "c": 5.657, "beta": 118.48}, "sites": [["Y", "4g", 0, 0.1918, 0], ["Y", "8j", 0.1927, 0.39, 0.3652], ["Ru", "4h", 0, 0.2496, 0.5], ["Ag", "4i", 0.2306, 0, 0.0651]], "relaxed_in": "r²SCAN", "starting_structure": "a calculated one from the Alexandria database"}, "values": {"sites": {"Ru": {"isomer_shift_mm_per_s": 0.14, "quadrupole_coupling_mm_per_s": 1.05, "Vzz_1e21_V_per_m2": 13.6, "asymmetry": 0.71, "Vzz_axis": "along b"}}}, "ground_state": {"method": "r²SCAN", "program": "dft", "energy_above_hull_meV_per_atom": 28, "magnetic_order": "none"}, "notes_on_the_results": {"notes": ["By Löwdin's projections, Ru's d orbitals hold 7.57 electrons, and dxy + dx²−y² − (dxz + dyz)/2 − dz² is −0.05, with z along the axis of Vzz. These counts move charge from anions to cations, so they compare only between sites with like neighbours, and to about 0.03 electron. A positive imbalance makes Vzz more positive, but uneven p orbitals, which aren't counted, often outweigh it."]}, "run_times": {"this_property": ["r²SCAN single point with electric field gradients, 2 runs (10 atoms): 27 s (882 k-points) and 42 s (1,755 k-points) on 16 vCPUs (AMD EPYC).", "r²SCAN single point (10 atoms, 384 k-points): 20 s on 16 vCPUs (AMD EPYC).", "Together these used 24 vCPU-minutes."]}}